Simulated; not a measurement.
{"formula": "KI", "space_group": "Fm-3m", "property": "the gap's shift by zero-point motion and by warming, and its slope", "method": {"name": "the gap with temperature, starting from the crystal as relaxed in r²SCAN+rVV10", "program": "VASP 6.6.1; our DFT code; the learned potential PET-OMAD; the learned potential PET-MAD", "settings": {"functional": "r2SCAN"}, "run_in": "r²SCAN", "by_quantity": ["band gap: r²SCAN+rVV10's gap plus its shift to 300 K, by r²SCAN's harmonic phonons, and in part a learned potential's expansion of a structure that it relaxed and DFT didn't", "slope of the gap with temperature, zero-point shift of the gap: r²SCAN's harmonic phonons, and in part a learned potential's expansion of a structure that it relaxed and DFT didn't"], "in_general": "Second-order perturbation theory (Allen, Heine and Cardona, non-adiabatic) shifts the ground state's band edges by PBEsol's or r²SCAN's harmonic phonons, corrected for long polar waves. Thermal expansion comes from a learned potential, which relaxes the crystal itself, and its effect from the ground state's method. Anharmonicity, spin–orbit coupling and excitons are omitted. PBE's zero-point shifts mostly lie within 25% of measured ones (Miglio and others, 2020), and slopes are usually too gentle. A run that names no functional takes r²SCAN where the tool allows that for the crystal, and otherwise PBEsol. In our tests on 15 crystals, r²SCAN's zero-point shifts were 40% over measured ones at the median. PBEsol's shifts are ABINIT's or Quantum ESPRESSO 7.5's, with our own pseudopotentials. r²SCAN's are VASP's, from displaced supercells. Our scripts join the sums and work out α, the expansion, supercells' force constants and, outside ABINIT, the longest waves."}, "caution": "Some of these results are doubtful; see the notes after them.", "values": {"zero-point_shift_of_the_gap_with_r²SCAN's_phonons_in_meV": -174, "shift_of_the_gap_at_300_K_from_the_static_crystal's_with_r²SCAN's_phonons_in_meV": -551, "change_of_the_gap_with_temperature_near_300_K_with_r²SCAN's_phonons_in_meV/K": -1.522, "change_of_the_gap_with_temperature_near_300_K_at_a_fixed_lattice_with_r²SCAN's_phonons_in_meV/K": -1.137, "zero-point_shift_of_the_gap_at_a_fixed_lattice_with_r²SCAN's_phonons_in_meV": -149, "shift_of_the_gap_at_300_K_at_a_fixed_lattice_with_r²SCAN's_phonons_in_meV": -421, "band_gap_at_300_K_with_r²SCAN's_phonons_in_eV": 4.03, "Fröhlich_coupling_α_of_the_more_strongly_coupled_carrier_with_r²SCAN's_phonons": 5.2}, "structure": {"cell": {"a": 7.006}, "sites": [["K", "4a", 0, 0, 0], ["I", "4b", 0.5, 0.5, 0.5]], "relaxed_in": "r²SCAN+rVV10", "starting_structure": "a measured one from the Crystallography Open Database"}, "notes_on_the_results": {"notes": ["The gap with temperature, by the non-adiabatic theory of Allen, Heine and Cardona in VASP, with r²SCAN's electrons and harmonic phonons in the ground state's own cell. Between the ground state's band edges this calculation has a gap of 4.67 eV.", "At a fixed lattice, zero-point motion moves the valence edge (at Γ) by +96 meV and the conduction edge (at Γ) by −53, and so the gap by −149. At 300 K these are +260, −160 and −421 meV.", "For comparison, the long-range field of polar phonons alone would bind a hole by 93 meV (α = 5.2, with ⟨√m⟩² = 1.6 electron masses), and an electron by 42 meV (α = 2.4, with ⟨√m⟩² = 0.33 electron masses). That is Fröhlich's αħω, with ε∞ = 2.8, ε₀ = 4.7 and a mean polar phonon of 18 meV. The Born charges and ε∞ are by perturbation theory in our DFT code, with r²SCAN.", "The phonons' mean energy is 10 meV. The atoms' root mean square displacements along one axis at 0 and 300 K are, in pm: K 7.0 and 18.8; I 5.3 and 18.3.", "The thermal expansion is by the quasi-harmonic approximation to first order, in the learned potential PET-OMAD, on a structure that the potential relaxed and DFT didn't. Put on the ground state's own cell, it changes the volume by +0.93% at 0 K and +5.10% at 300 K. In r²SCAN+rVV10 that moves the gap by −25 and −130 meV, with a slope of −0.385 meV/K near 300 K. A second learned potential, PET-MAD, gives its own expansion, likewise of a structure that it relaxed, by which the gap in r²SCAN+rVV10 moves by −20 and −93 meV, with a slope of −0.282 meV/K. Such potentials' expansions are typically 10 to 20% off measurement.", "In all, the gap lies −174 meV from the static crystal's at 0 K, and −551 meV at 300 K. Near 300 K it changes by −1.522 meV/K: −1.137 by vibrations and −0.385 by expansion. With r²SCAN+rVV10's static gap of 4.58 eV, that leaves 4.03 eV at 300 K.", "The phonons were calculated in one supercell, of 54 atoms and with one wave vector for its electrons, and interpolated to a mesh of 24×24×24, with a correction for longer polar waves. Halving that mesh moves the shifts at 0 and 300 K by 23 and 4 meV, and the slope by 0.12 meV/K. The sum's broadening, of 20 meV, makes the polar phonons' part of the slope a tenth or two too steep. K and I move so far that anharmonicity, which is left out, probably matters at 300 K. Spin–orbit coupling is left out, which with I can change an edge and its shift."], "on_the_method": {"caveats": ["K and I move so far that anharmonicity, which is left out, probably matters at 300 K.", "A second learned potential, PET-MAD, gives its own expansion, likewise of a structure that it relaxed, by which the gap in r²SCAN+rVV10 moves by −20 and −93 meV, with a slope of −0.282 meV/K. Such potentials' expansions are typically 10 to 20% off measurement."]}}, "run_times": {"this_calculation": ["Our DFT code, r²SCAN single point (2 atoms, 5×5×5 k-mesh): 1 s on 4 vCPUs (Intel Xeon).", "Our DFT code, r²SCAN DFPT permittivity and Born charges with their ground state (2 atoms, 5×5×5 k-mesh, 6×6×6 k-mesh for the field's response in a reduced basis): 77 s on 4 vCPUs (Intel Xeon).", "The learned potential PET-OMAD, relaxation, and quasi-harmonic phonons in supercells (2-atom unit cell): 28 s on 4 vCPUs (AMD EPYC).", "Our DFT code, r²SCAN+rVV10 single point, 7 runs (2 atoms, 432 k-points): 2 to 3 s each on 4 vCPUs (Intel Xeon), summing to 20 s.", "Our DFT code, r²SCAN+rVV10 single point with band energies, 7 runs (2 atoms, 5×5×5 k-mesh, bands at 20 k-points): 3 s each on 4 vCPUs (Intel Xeon), summing to 21 s.", "The learned potential PET-MAD, relaxation, and quasi-harmonic phonons in supercells (2-atom unit cell): 22 s on 4 vCPUs (AMD EPYC)."]}}